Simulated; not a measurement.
{"title": "the first reaction of F₂ near the Si–Ge back bond of (*Ge)(*Si)SiF₂, on Si₀.₅Ge₀.₅(100)-(2×1), with one F on each dimer atom (after 1 F₂), at site 2", "sort": "an etchant's first reaction at a bond", "process": "chemical etching, by neutral molecules or atoms in a vacuum, with no ions, light or solvent", "equation": "the surface + F₂(g) → F (on a further Ge46) + F (on its neighbour Ge41 and a further Ge56), with the surface's Ge41–Ge56 parted", "notation": "A star marks an atom that is bound to the rest of the solid, a dot a dangling bond, and (g) one molecule or atom in the gas.", "surface": "Si₀.₅Ge₀.₅(100)-(2×1), with one F on each dimer atom. It was made from the H-ended face, with F in place of each H. The surface had already been through (*Ge)(*GeF)(*Si)SiF + F₂(g) → (*Ge)(*Si)SiF₂ + *GeF₂. Each earlier step gave the lowest such product that a search found, whatever its barrier.", "molecules": ["F₂, fluorine"], "method": {"slab": "The slab was cut from the bulk crystal, with 7 atomic layers and an H-capped back. The lowest 2 layers and their H are held. For this record DFT relaxed all but the 32 held atoms of the slab's 82 (Ge₂₈Si₂₈H₁₆F₁₀), in a periodic cell of 11.07 by 11.07 Å at 90° (1.22 nm²) that is 27.5 Å high.", "dft": "Plane-wave PAW DFT, with a cutoff of 570 eV (around which the plane waves fade out), a 2×2 mesh of k-points shifted from Γ by 0.5 and 0.5 of a step, Gaussian smearing of 0.01 eV and a dipole correction. Each gas is one molecule in a box, at the same cutoff. Structures were converged on r²SCAN+rVV10's own forces, to 0.03 eV/Å unless a doubt says otherwise, by our optimiser, in which a learned potential only chooses the next point. Each energy is then a single point with a search for lower electronic states, magnetic ones included. The values in HSE06-D3(BJ), rev-vdW-DF2 and RPBE are such single points on r²SCAN+rVV10's structures, and not those methods' own minima or saddles. RPBE has no dispersion term, so can put a state that dispersion binds, as it does a large adsorbed molecule, far too high.", "search": "Paths were searched with the potential PET-MAD (PET-MAD-S 1.6, learned from r²SCAN without spin), with D3(BJ) added. From 3 choices of reacting atoms it relaxed 112 poses with the bonds half made, tried to climb from 20 of them to saddles, and drove the bonds from 10 other starts, and found 11 paths, repeats included. The choices were of these sorts: end on; side on. 2 of the lowest paths were then tried in DFT. The record gives one that runs downhill from the gas if there is one, and otherwise the lowest, preferring those without side reactions. Each saddle has a negative curvature in DFT, and was followed down on both sides. A lower path, or another reaction altogether, may exist. Any barrier between the gas and the path's start wasn't searched for in DFT. Beside those counts, a second search from 40 new starts, with another learned potential, offered DFT no further path. Paths that begin after some other reaction were refused.", "zero_point_terms": "They are harmonic, from the vibrations of 9 atoms at and around the reacting bonds, with all the others held.", "warnings": "The optimiser's points go through the program's interface for dynamics, which can warn of a trajectory's energy whenever the search jumps to an unrelated structure. A real change of electronic state at a given structure shows against its single point, and is then listed as a doubt."}, "known_errors": ["Where 17 saddles from the same search were set against experiments, mostly for small molecules on silicon and metals, r²SCAN+rVV10's energy from the gas was off by 0.38 eV on average (70% of their mean size), and too low in 16. Against seven measured activation energies of eliminations from silanes, halodisilanes and germanes in the gas, r²SCAN+rVV10 with zero-point terms was off by 0.18 eV on average (8%), and missed our mark on the changes between like reactions (0.28 eV off, or about 100% of their mean size). On those molecules ωB97M-V (7%) and CCSD(T) (5%) met our marks. The highest step of one atom's removal didn't predict the measured activation energies of eight whole etches of Si and SiO₂, and missed our mark. Three of those, all by halogens or their atoms, had a stage for which no path to a stable product was found, and the other five were off by 0.8 eV on average (about 80%).", "In a random 44 steps with a whole barrier, a harder search from another seed moved that by a mean 0.04 eV (3%), and lowered no highest saddle by over 0.05 eV, but in two it found only a barrier 0.3 or 0.5 eV (5 or 48%) higher. Of eight with a partial or stray path, it lowered one by 1.05 eV (75% of those barriers' mean). Of 11 with no barrier, it gave a saddle in one. ", "Energies are electronic ones, extrapolated to no smearing, with no zero-point, thermal or entropy terms and no spin–orbit coupling. They hold for this slab and coverage, and the slab's size wasn't varied for this case.", "A surface that earlier steps prepared may not be in its lowest form. ", "Only this bond was searched, so the etchant may react more easily at another. "], "doubts": ["The alloy is one random arrangement, with each layer half Ge and every dimer Si–Ge, whereas Ge gathers at a real face.", "Some of these results are doubtful; see the notes after them."], "reacting_bonds": {"mechanism_searched": "A search for the cleavage of just this bond found no path from the whole etchant and surface. So this one asked only for one F–F bond's parting beside it, and the equation tells what followed.", "how_the_search_began": "end on", "bonds_to_break": ["F83–F84"], "pairs_that_the_search_drew_together": ["Si49–F83"]}, "outcome": "One saddle was found on the path.", "values": [{"quantity": "barrier", "definition": "The energy of the saddle less that of intermediate 1.", "eV": {"r²SCAN+rVV10": 0.05, "HSE06-D3(BJ)": 0.07, "rev-vdW-DF2": 0.05, "RPBE": 0.09}, "agreement": "The slab's 3 methods with dispersion span 0.02 eV.", "zero_point_term_to_add_eV": {"r²SCAN+rVV10": -0.02}}, {"quantity": "saddle's energy from the gas", "definition": "The energy of the saddle less that of the reactants apart. It's negative where the saddle lies below the gas's level.", "eV": {"r²SCAN+rVV10": -0.18, "HSE06-D3(BJ)": 0.04, "rev-vdW-DF2": -0.09, "RPBE": 0.28}, "agreement": "The slab's 3 methods with dispersion disagree on the sign, and span 0.22 eV, or 122% of r²SCAN+rVV10's value. RPBE, without dispersion, has the opposite sign to r²SCAN+rVV10.", "zero_point_term_to_add_eV": {"r²SCAN+rVV10": 0.01}}, {"quantity": "reverse barrier", "definition": "The energy of the saddle less that of the path's end.", "eV": {"r²SCAN+rVV10": 4.55, "HSE06-D3(BJ)": 4.38, "rev-vdW-DF2": 4.44, "RPBE": 4.14}, "agreement": "The slab's 3 methods with dispersion span 0.17 eV, or 4% of r²SCAN+rVV10's value.", "zero_point_term_to_add_eV": {"r²SCAN+rVV10": -0.03}}, {"quantity": "largest rise", "definition": "Each method's own largest rise from one state to a later one, between the reactants and the products, among the states that it calculated. In r²SCAN+rVV10 it's from intermediate 1 to the saddle.", "eV": {"r²SCAN+rVV10": 0.05, "HSE06-D3(BJ)": 0.07, "rev-vdW-DF2": 0.05, "RPBE": 0.28}, "agreement": "The slab's 3 methods with dispersion span 0.02 eV.", "zero_point_term_to_add_eV": {"r²SCAN+rVV10": -0.02}}, {"quantity": "adsorption energy", "definition": "The energy of intermediate 1 less that of the reactants apart. It's negative where the gas binds, before it reacts. Only places near the reacting sites were searched.", "eV": {"r²SCAN+rVV10": -0.23, "HSE06-D3(BJ)": -0.03, "rev-vdW-DF2": -0.14, "RPBE": 0.19}, "agreement": "The slab's 3 methods with dispersion agree on the sign, and span 0.20 eV, or 87% of r²SCAN+rVV10's value. RPBE, without dispersion, has the opposite sign to r²SCAN+rVV10.", "zero_point_term_to_add_eV": {"r²SCAN+rVV10": 0.03}}, {"quantity": "reaction energy", "definition": "The energy of the path's end less that of the reactants apart. It's negative where the step releases energy. The product is the minimum in which this path ends, and may not be the lowest.", "eV": {"r²SCAN+rVV10": -4.73, "HSE06-D3(BJ)": -4.34, "rev-vdW-DF2": -4.53, "RPBE": -3.85}, "agreement": "The slab's 3 methods with dispersion agree on the sign, and span 0.39 eV, or 8% of r²SCAN+rVV10's value. RPBE, without dispersion, has the same sign as r²SCAN+rVV10.", "zero_point_term_to_add_eV": {"r²SCAN+rVV10": 0.04}}], "rate_constants": {"about": "log₁₀ of rates in s⁻¹ over one saddle at one site, by harmonic transition-state theory. Each takes its method's energies, and r²SCAN+rVV10's quantum vibrations of the atoms that the zero-point terms cover, with those under 50 cm⁻¹ raised to that. The spread is that of the methods with dispersion. It isn't the whole error, since tunnelling, other paths, anharmonic motion and the other atoms' entropy are left out. None is given where a barrier is too low for the theory, or from a molecule that the method binds by under 3kT. They haven't been checked against measurements, and aren't rates of growth or etching.", "tables": [{"of": "From the gas over the saddle. It's for a free site and an ideal gas at 1 Torr, and holds while adsorbed molecules mostly desorb again. None is given where they would mostly fill the site.", "rates": [{"celsius": 25, "log10_per_second": {"r²SCAN+rVV10": null, "HSE06-D3(BJ)": 1.8, "rev-vdW-DF2": 4.1, "RPBE": -2.2}}, {"celsius": 250, "log10_per_second": {"r²SCAN+rVV10": 4.6, "HSE06-D3(BJ)": 2.4, "rev-vdW-DF2": 3.8, "RPBE": 0.1}, "spread_in_decades": 2.2}, {"celsius": 600, "log10_per_second": {"r²SCAN+rVV10": 4.2, "HSE06-D3(BJ)": 2.9, "rev-vdW-DF2": 3.7, "RPBE": 1.5}, "spread_in_decades": 1.3}]}, {"of": "From intermediate 1 over the saddle. The molecule can desorb instead, so this doesn't rank gases by how readily they react.", "rates": [{"celsius": 25, "log10_per_second": {"r²SCAN+rVV10": 11.9, "HSE06-D3(BJ)": null, "rev-vdW-DF2": null, "RPBE": null}}]}, {"of": "Backwards from the path's end over the saddle.", "rates": [{"celsius": 25, "log10_per_second": {"r²SCAN+rVV10": -63.2, "HSE06-D3(BJ)": -60.4, "rev-vdW-DF2": -61.3, "RPBE": -56.2}, "spread_in_decades": 2.8}, {"celsius": 250, "log10_per_second": {"r²SCAN+rVV10": -30.2, "HSE06-D3(BJ)": -28.5, "rev-vdW-DF2": -29.1, "RPBE": -26.2}, "spread_in_decades": 1.7}, {"celsius": 600, "log10_per_second": {"r²SCAN+rVV10": -12.6, "HSE06-D3(BJ)": -11.6, "rev-vdW-DF2": -11.9, "RPBE": -10.2}, "spread_in_decades": 1.0}]}]}, "notes": ["Where two minima follow each other on the path, the saddle between them wasn't located. They can differ in conformation or in bonding.", "In the potential, 8 of the 11 paths that were found reached the product with no saddle."], "states": {"about": "All of these are r²SCAN+rVV10's, unless a key names another method. An atom's number is its place in the cell, and a bonded neighbour is any atom within about 1.3 times the sum of the covalent radii, which at a saddle can be a mere contact. Energies count from the surface before the step, with any arriving gas far away. An imaginary wavenumber is from DFT's curvature along a direction that the optimiser's model gave, so its size is a lower limit. Bader's charges are left out where their basins were doubtful, and on a slab with covalent bonds between like atoms, where their signs can mislead. Löwdin's are on another scale, and are too positive by the electrons that their orbitals miss, as their mean shows. A slab's gap and edges are those of the whole thin slab at its k-points, surface states and underside included, so they aren't the material's own. Those points omit Γ, so they can overstate even the slab's gap, and serve only to compare states. Where a molecule has no bound empty level, its LUMO is a state of its box. The dipole is the whole cell's, and is positive where its positive end is on top.", "in_order": [{"state": "the surface before the step", "is": "a minimum", "bonded_neighbours_Å": {"Si49": "F73 1.59, F81 1.59, Si42 2.34, Ge41 2.38"}, "loewdin_charges_e": {"Si49": 1.29, "mean of all atoms": 0.04}, "gap_eV": {"r²SCAN+rVV10": 1.47, "HSE06-D3(BJ)": 1.89}, "band_edges_from_the_vacuum_eV": {"r²SCAN+rVV10": {"highest_filled": -7.02, "lowest_empty": -5.55}, "HSE06-D3(BJ)": {"highest_filled": -7.37, "lowest_empty": -5.48}}, "dipole_e_Å": -1.4}, {"state": "the arriving gas", "is": "a molecule of F₂", "lengths_Å": {"F83–F84": 1.4}, "bonded_neighbours_Å": {"F83": "F84 1.40", "F84": "F83 1.40"}, "loewdin_charges_e": {"F83": 0.02, "F84": 0.02, "mean of all atoms": 0.02}, "homo_lumo_gap_eV": {"r²SCAN+rVV10": 4.73, "HSE06-D3(BJ)": 7.19}}, {"state": "the path's start", "is": "a minimum", "energy_eV": -0.16, "lengths_Å": {"F83–F84": 1.4, "Si49–F83": 3.35}}, {"state": "intermediate 1", "is": "a minimum", "energy_eV": -0.23, "lengths_Å": {"F83–F84": 1.41, "Si49–F83": 3.7}, "bonded_neighbours_Å": {"Si49": "F81 1.58, F73 1.59, Si42 2.34, Ge41 2.38", "F83": "F84 1.41", "F84": "F83 1.41"}, "loewdin_charges_e": {"Si49": 1.28, "F83": 0.0, "F84": 0.01, "mean of all atoms": 0.04}, "gap_eV": {"r²SCAN+rVV10": 1.21, "HSE06-D3(BJ)": 1.9}, "dipole_e_Å": -1.39}, {"state": "the saddle", "is": "a saddle", "energy_eV": -0.18, "lengths_Å": {"F83–F84": 1.42, "Si49–F83": 3.28}, "imaginary_wavenumber_per_cm": 87, "bonded_neighbours_Å": {"Si49": "F81 1.58, F73 1.59, Si42 2.34, Ge41 2.38", "F83": "F84 1.42", "F84": "F83 1.42"}, "loewdin_charges_e": {"Si49": 1.28, "F83": -0.01, "F84": 0.03, "mean of all atoms": 0.04}, "gap_eV": {"r²SCAN+rVV10": 0.7, "HSE06-D3(BJ)": 1.8}, "dipole_e_Å": -1.39}, {"state": "the path's end", "is": "a minimum", "energy_eV": -4.73, "lengths_Å": {"F83–F84": 2.62, "Si49–F83": 3.14}, "bonded_neighbours_Å": {"Si49": "F73 1.58, F81 1.59, Si42 2.30, Ge41 2.38", "F83": "Ge56 1.87, Ge41 1.96", "F84": "Ge46 1.85"}, "loewdin_charges_e": {"Si49": 1.31, "F83": -0.4, "F84": -0.53, "mean of all atoms": 0.04}, "gap_eV": {"r²SCAN+rVV10": 1.32, "HSE06-D3(BJ)": 1.7}, "dipole_e_Å": -1.41, "other_bonds_since_the_reactants": "Ge41–F83, Ge46–F84 and Ge56–F83 formed, and Ge41–Ge56 parted"}]}, "structures": {"about": "Positions in Å of the reacting groups and the atoms that hold them, with the vacuum along +z. The minima and saddles are r²SCAN+rVV10's. The slab is periodic in its plane, so two bonded atoms may be printed a cell apart.", "the path's start": "Ge41 4.17 4.12 13.95; Si42 6.96 6.91 13.80; Ge46 1.31 6.95 13.95; Si49 5.56 5.62 15.15; Ge56 3.24 2.17 15.11; F73 4.63 6.62 15.97; F81 6.47 4.79 16.16; F83 4.04 4.31 17.84; F84 4.80 5.25 18.56", "the saddle": "Ge41 4.17 4.12 14.00; Si42 6.98 6.90 13.79; Ge46 1.31 6.95 13.99; Si49 5.50 5.72 15.16; Ge56 3.26 2.13 15.13; F73 4.52 6.84 15.72; F81 6.23 5.05 16.40; F83 2.59 4.99 16.49; F84 2.36 6.14 17.28", "the path's end": "Ge41 4.34 4.42 13.81; Si42 7.06 6.99 13.73; Ge46 1.50 6.68 14.41; Si49 5.68 5.84 15.17; Ge56 3.15 1.59 15.45; F73 4.84 6.88 16.01; F81 6.46 4.89 16.17; F83 3.80 3.33 15.35; F84 2.44 5.57 15.55"}, "notes_on_the_results": {"doubts": ["By the path's end, Ge41–Ge56 parted too. The search didn't ask for that, and the energies include it.", "At the saddle none of the step's own bonds is clearly forming or breaking: each is either well beyond a bond's length or little changed by the unstable mode, in which F83 moves most. So it's either a very loose saddle or that of another motion on the way, such as a group's turning. Values that rest on it are this path's, and a better path may lie lower."]}, "run_times": ["r²SCAN+rVV10 relaxation, with the learned potential PET-MAD choosing the steps, 14 runs (80 to 84 atoms): 42 to 346 s each on 16 vCPUs (AMD EPYC, AMD EPYC 9R45, Intel Xeon, Intel Xeon 6975P-C).", "r²SCAN+rVV10 single point, with a search for lower electronic states, 18 runs (80 to 84 atoms): 64 to 630 s each on 16 vCPUs (AMD EPYC, AMD EPYC 9755, AMD EPYC 9R45, Intel Xeon, Intel Xeon 6975P-C).", "search for the lowest product with the learned potential PET-MAD and D3(BJ), 2 runs (82 to 84 atoms): 243 to 338 s each on 16 vCPUs (AMD EPYC, Intel Xeon).", "r²SCAN+rVV10 relaxation of a molecule in the DFT code, with the learned potential PET-MAD choosing the steps (2 atoms): 16 s on 8 vCPUs (AMD EPYC).", "r²SCAN+rVV10 single point of a molecule in the DFT code, with a search for lower electronic states (2 atoms): 18 s on 8 vCPUs (AMD EPYC).", "relaxations with the learned potential PET-MAD and D3(BJ) (82 atoms): 138 s on 8 vCPUs (AMD EPYC).", "search for the step's paths with the learned potential PET-MAD and D3(BJ), 2 runs (84 atoms): 1,114 to 3,971 s each on 16 vCPUs (AMD EPYC).", "starts for a second search with the learned potential PET-MAD and D3(BJ), 2 runs (84 atoms): 248 to 322 s each on 8 vCPUs (AMD EPYC).", "searches for saddles and their ends with a learned potential, and not DFT, 2 runs (84 atoms): 77 to 194 s each on one shared H100.", "r²SCAN+rVV10 search for saddles and their ends in the DFT code, with the learned potential PET-MAD choosing the steps, 2 runs (84 atoms): 1,649 to 7,862 s each on 16 vCPUs (AMD EPYC).", "rev-vdW-DF2 single point of a molecule in the DFT code, with a search for lower electronic states (2 atoms): 8 s on 8 vCPUs (AMD EPYC).", "RPBE single point of a molecule in the DFT code, with a search for lower electronic states (2 atoms): 5 s on 8 vCPUs (AMD EPYC).", "HSE06-D3(BJ) single point of a molecule in the DFT code, with a search for lower electronic states (2 atoms): 14 s on 8 vCPUs (AMD EPYC).", "ωB97M-V single point of a molecule in the DFT code, with a search for lower electronic states (2 atoms): 33 s on 8 vCPUs (AMD EPYC).", "rev-vdW-DF2 single point, with a search for lower electronic states, 6 runs (82 to 84 atoms): 66 to 350 s each on 16 vCPUs (AMD EPYC, Intel Xeon).", "RPBE single point, with a search for lower electronic states, 6 runs (82 to 84 atoms): 62 to 228 s each on 16 vCPUs (AMD EPYC, Intel Xeon).", "HSE06-D3(BJ) single point, with a search for lower electronic states (82 atoms): 19 s on one H200.", "ωB97M-V single point, with a search for lower electronic states (82 atoms): 56 s on one H200.", "HSE06-D3(BJ) single point, with a search for lower electronic states, 4 runs (82 to 84 atoms): 522 to 1,058 s each on 16 vCPUs (AMD EPYC, AMD EPYC 9755, Intel Xeon).", "ωB97M-V single point, with a search for lower electronic states, 2 runs (84 atoms): 2,452 to 2,627 s each on 16 vCPUs (AMD EPYC, Intel Xeon).", "r²SCAN+rVV10 force constants by finite differences in the DFT code, 8 runs (82 to 84 atoms): 1,027 to 1,509 s each on 16 vCPUs (AMD EPYC 9755, Intel Xeon 6975P-C).", "r²SCAN+rVV10 force constants by finite differences in the DFT code (2 atoms): 20 s on 8 vCPUs (AMD EPYC).", "rev-vdW-DF2 single points on 3 structures in the DFT code, with a search for lower electronic states (84 atoms): 610 s on 16 vCPUs (Intel Xeon).", "RPBE single points on 3 structures in the DFT code, with a search for lower electronic states (84 atoms): 502 s on 16 vCPUs (AMD EPYC).", "HSE06-D3(BJ) single points on 3 structures in the DFT code, with a search for lower electronic states (84 atoms): 6,082 s on 16 vCPUs (Intel Xeon).", "search for open lines to the bond with the learned potential PET-MAD and D3(BJ) (84 atoms): 563 s on 16 vCPUs (AMD EPYC).", "search for an intact product with the learned potential PET-MAD and D3(BJ) (84 atoms): 387 s on 16 vCPUs (AMD EPYC).", "HSE06-D3(BJ) single point, with a search for lower electronic states (84 atoms): 26 s on one H100."]}